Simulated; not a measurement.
{"title": "On LaCl₃(10-10), one La atom takes 3 acac in exchange for the surface's halide", "sort": "ligand exchange", "process": "A model of a step in thermal atomic layer etching. Materials and reagents are varied systematically, so this pair needn't be a known or workable etch.", "surface": "LaCl₃(10-10). The reacting atom is one of the top La atoms, chosen for its low coordination. It starts with 8 Cl as neighbours, of which no Cl is terminal.", "notation": "Each energy is that of its equation's right side less the left, so it's negative where energy is released. What isn't in square brackets is a gas. acac is acetylacetonate.", "series": [{"series": "On LaCl₃(10-10), one La atom takes 3 of an anionic ligand in exchange for the surface's halide", "what_changes": "the ligand", "here": "acac"}, {"series": "On LaCl₃(10-10), one La atom takes one acac after another", "what_changes": "their number", "here": 3}, {"series": "On chlorides, heavier halides and chlorinated surfaces, a metal atom takes as many acac as its valence", "what_changes": "the surface", "here": "LaCl₃(10-10)"}], "method": {"slab": "The slab was cut from the crystal, at r²SCAN+rVV10's lattice, as a stoichiometric and nonpolar one whose ending the learned potential PET-MAD chose. Both its sides were relaxed in r²SCAN+rVV10 before its lowest atoms were held. For this record DFT relaxed all but the 24 held atoms of the slab's 96 (La₂₄Cl₇₂), in a periodic cell of 14.92 by 15.09 Å at 60° (1.96 nm²) that is 32.5 Å high.", "dft": "Plane-wave PAW DFT in our DFT code, with a cutoff of 570 eV (around which the plane waves fade out), the Γ point alone, Gaussian smearing of 0.02 eV and a dipole correction. Each gas is one molecule in a box, at the same cutoff. Structures were converged on r²SCAN+rVV10's own forces, to 0.03 eV/Å unless a doubt says otherwise, by our optimiser, in which a learned potential only chooses the next point. Each energy is then a single point with a search for lower electronic states, magnetic ones included. The values in HSE06-D3(BJ), rev-vdW-DF2, RPBE and ωB97M-V are such single points on r²SCAN+rVV10's structures, and not those methods' own minima or saddles. RPBE has no dispersion term, so can put a state that dispersion binds, as it does a large adsorbed molecule, far too high.", "search": "Each changed surface was searched with the potential PET-MAD-S 1.6, learned from r²SCAN without spin, with D3(BJ) added, in 432 to 480 relaxations from random starts, short hot dynamics, ligands placed anew and hops of anions. Only forms in which every ligand is whole and bonded to the reacting atom, and no other metal atom has moved by over 1.6 Å, were counted. Those counts include a deeper search, from new starts and with more moves of anions, for the surface with 2 acac on its La atom and 2 Cl fewer, the surface with 3 acac on its La atom and 3 Cl fewer and the surface without its La atom and 3 Cl. The vacancy was also searched without the limit on moves, which gained 0.1 eV at most. Molecules' shapes and spins were searched with the learned potential OrbMol-v2. DFT relaxed the lowest one or few of each, and its own lowest is given. A lower form may exist.", "crystal": "The bulk crystal is LaCl₃ in the space group P6_3/m, relaxed in r²SCAN+rVV10, with a 4×4×5 mesh of k-points."}, "known_errors": ["This sort missed our check against the temperatures at which chlorosilanes and TiCl₄ begin to etch fluoride powders, which tests only an order. Over 17 cases, the energy of an atom's whole removal from one flat face in r²SCAN+rVV10 put 28 of 38 like pairs (74%) in the measured order, where the mark was 75% and chance gives 50%. Those cases rest on seven slabs, and no other ligand or sort of surface was tested.", "A search with twice the effort and another seed led DFT to a form of one of the changed surfaces over 0.1 eV lower in 11 of 46 repeated cases (by up to 1.33 eV). Those repeats were made without any deeper search. On halides, slabs with 1.5 to 2.1 times the atoms changed 12 cases' energies by 0.076 eV on average (2.1% of their mean size), and by at most 0.22. VASP, on the same structures and where it found the same total moments, changed 26 cases' energies by 0.035 eV on average (1.3% of their mean size), and by at most 0.18. A finer k-mesh changed 24 cases' energies by 0.007 eV on average (0.2% of their mean size), and by at most 0.08.", "With two or more ligands on the atom, one search alone can miss a far lower form. ", "Molecules and crystals passed our check of the changes between like cases, against measured or tabulated enthalpies, which include the vibrations that these energies lack. r²SCAN+rVV10's mean errors, with their shares of the enthalpies' mean size, were 0.17 eV (5%) for 19 sublimations of halides, 0.10 eV (9%) for 13 gaseous dimers and adducts, 0.31 eV (33%) for 9 gas reactions that each exchange two to four F for Cl (half of it from InF₃ alone) and 0.33 eV (35%) for 4 reactions that form gaseous acetylacetonates. In the first two groups its values mostly lie above the enthalpies. On r²SCAN+rVV10's structures the four shares were 4, 8, 50 and 52% in HSE06-D3(BJ); 11, 10, 39 and 46% in rev-vdW-DF2; 43, 42, 41 and 53% in RPBE; 4, 5, 35 and 24% in ωB97M-V.", "Energies are electronic ones, extrapolated to no smearing, with no zero-point, thermal or entropy terms and no spin–orbit coupling. They hold for this slab and coverage, and the slab's size wasn't varied for this case.", "These are differences between minima. No barrier was calculated, nor any decomposition of the ligands, and each gas is the one written molecule, though some would condense or form larger ones."], "values": [{"quantity": "energy to take up the last ligand from its acid", "definition": "[the surface with 2 acac on its La atom and 2 Cl fewer] + Hacac → [the surface with 3 acac on its La atom and 3 Cl fewer] + HCl", "eV": {"r²SCAN+rVV10": 0.24, "HSE06-D3(BJ)": 0.3, "rev-vdW-DF2": 0.26, "RPBE": 1.18, "ωB97M-V": 0.09}, "agreement": "The 4 methods with dispersion agree on the sign, and span 0.21 eV, or 88% of r²SCAN+rVV10's value. RPBE, without dispersion, has the same sign as r²SCAN+rVV10."}, {"quantity": "energy for the atom to leave with its ligands", "definition": "[the surface with 3 acac on its La atom and 3 Cl fewer] → [the surface without its La atom and 3 Cl] + La(acac)₃", "eV": {"r²SCAN+rVV10": 4.37, "HSE06-D3(BJ)": 4.48, "rev-vdW-DF2": 3.88, "RPBE": -0.01, "ωB97M-V": 4.89}, "agreement": "The 4 methods with dispersion agree on the sign, and span 1.01 eV, or 23% of r²SCAN+rVV10's value."}, {"quantity": "energy for the atom to leave as its plain halide", "definition": "[the starting surface] → [the surface without its La atom and 3 Cl] + LaCl₃", "eV": {"r²SCAN+rVV10": 4.93, "HSE06-D3(BJ)": 5.1, "rev-vdW-DF2": 4.51, "RPBE": 2.21, "ωB97M-V": 5.44}, "agreement": "The 4 methods with dispersion agree on the sign, and span 0.93 eV, or 19% of r²SCAN+rVV10's value. RPBE, without dispersion, has the same sign as r²SCAN+rVV10."}, {"quantity": "energy of the whole removal from this site", "definition": "[the starting surface] + 3 Hacac → [the surface without its La atom and 3 Cl] + La(acac)₃ + 3 HCl", "eV": {"r²SCAN+rVV10": 4.14, "HSE06-D3(BJ)": 4.34, "rev-vdW-DF2": 3.72, "RPBE": 1.86, "ωB97M-V": 4.31}, "agreement": "The 4 methods with dispersion agree on the sign, and span 0.62 eV, or 15% of r²SCAN+rVV10's value. RPBE, without dispersion, has the same sign as r²SCAN+rVV10."}, {"quantity": "energy of the whole removal from the bulk crystal", "definition": "[one La atom's share of the bulk crystal] + 3 Hacac → La(acac)₃ + 3 HCl", "eV": {"r²SCAN+rVV10": 2.7, "HSE06-D3(BJ)": 2.89, "rev-vdW-DF2": 2.4, "RPBE": 1.15, "ωB97M-V": 2.67}, "agreement": "The 4 methods with dispersion agree on the sign, and span 0.49 eV, or 18% of r²SCAN+rVV10's value. RPBE, without dispersion, has the same sign as r²SCAN+rVV10."}], "states": {"about": "All of these are r²SCAN+rVV10's, unless a key names another method. An atom's number is its place in the cell, and a bonded neighbour is any atom within about 1.3 times the sum of the covalent radii. A slab's gap and edges are those of the whole thin slab at its k-points, surface states and underside included, so they aren't the material's own. Where a molecule has no bound empty level, its LUMO is a state of its box. The dipole is the whole cell's, and is positive where its positive end is on top. Numbers differ from state to state. Positions are those of the reacting atom, its ligands and their bonded neighbours, or of the atoms around a vacancy, with the vacuum along +z.", "each": [{"state": "the starting surface", "formula": "La₂₄Cl₇₂", "bonded_neighbours_Å": {"La22": "8 Cl at 2.87 to 3.00"}, "bonds_that_tie_it_to_the_surface_Å": {"La22": [2.87, 2.87, 2.89, 2.93, 2.95, 2.95, 3.0, 3.0]}, "bader_charges_e": {"La22": 2.14}, "gap_eV": {"r²SCAN+rVV10": 4.34, "HSE06-D3(BJ)": 5.71}, "band_edges_from_the_vacuum_eV": {"r²SCAN+rVV10": {"highest_filled": -8.01, "lowest_empty": -3.68}, "HSE06-D3(BJ)": {"highest_filled": -8.57, "lowest_empty": -2.87}}, "dipole_e_Å": -0.01, "positions_Å": "La22 11.19 1.09 16.20; Cl56 10.42 -1.09 14.37; Cl57 13.23 -1.09 16.48; Cl65 12.98 1.09 13.88; Cl75 10.42 3.28 14.37; Cl76 13.23 3.28 16.48; Cl77 8.31 1.09 15.90; Cl85 10.32 -1.09 17.85; Cl89 10.31 3.28 17.85"}, {"state": "the surface with 2 acac on its La atom and 2 Cl fewer", "formula": "La₂₄C₁₀H₁₄O₄Cl₇₀", "other_starts_relaxed_by_dft_lie_higher_by_eV": [0.02, 0.31, 0.42], "bonded_neighbours_Å": {"La22": "O109 2.28, O95 2.65, Cl75 2.87, Cl74 2.90, Cl76 2.90, Cl64 2.94, Cl56 2.96, Cl84 3.05"}, "bonds_that_tie_it_to_the_surface_Å": {"La22": [2.87, 2.9, 2.9, 2.94, 2.96, 3.05]}, "ligands'_bonds_to_metal_atoms_Å": ["acac: O95–La20 2.55, O95–La22 2.65, O101–La20 2.32", "acac: O109–La22 2.28, O115–La14 2.30"], "rise_from_its_starting_place_Å": -0.05, "bader_charges_e": {"La22": 2.19, "O95": -1.28, "O101": -1.23, "O109": -1.27, "O115": -1.26, "sum over the ligands": -1.37}, "gap_eV": {"r²SCAN+rVV10": 3.47, "HSE06-D3(BJ)": 4.35}, "dipole_e_Å": 1.24}, {"state": "the surface with 3 acac on its La atom and 3 Cl fewer", "formula": "La₂₄C₁₅H₂₁O₆Cl₆₉", "other_starts_relaxed_by_dft_lie_higher_by_eV": [0.0, 0.32, 0.32], "bonded_neighbours_Å": {"La22": "O114 2.35, O128 2.41, O108 2.61, O94 2.73, Cl86 2.98, Cl75 2.99, Cl56 3.03, Cl73 3.08, Cl63 3.09"}, "bonds_that_tie_it_to_the_surface_Å": {"La22": [2.98, 2.99, 3.03, 3.08, 3.09]}, "ligands'_bonds_to_metal_atoms_Å": ["acac: O94–La20 2.51, O94–La22 2.73, O100–La20 2.33", "acac: O108–La14 2.78, O108–La22 2.61, O114–La22 2.35", "acac: O122–La14 2.21, O128–La22 2.41"], "rise_from_its_starting_place_Å": 0.32, "bader_charges_e": {"La22": 2.24, "O94": -1.27, "O100": -1.24, "O108": -1.27, "O114": -1.25, "O122": -1.27, "O128": -1.26, "sum over the ligands": -2.13}, "gap_eV": {"r²SCAN+rVV10": 3.24, "HSE06-D3(BJ)": 4.07}, "band_edges_from_the_vacuum_eV": {"r²SCAN+rVV10": {"highest_filled": -5.62, "lowest_empty": -2.38}, "HSE06-D3(BJ)": {"highest_filled": -6.03, "lowest_empty": -1.96}}, "dipole_e_Å": 1.42, "positions_Å": "La14 11.12 -3.34 16.32; La20 11.20 5.45 16.34; La22 11.22 1.10 16.53; Cl56 10.45 -1.08 14.58; Cl63 13.02 0.96 14.02; Cl73 10.45 3.24 14.44; Cl75 8.28 1.08 15.96; Cl86 13.23 3.30 16.46; O94 10.25 3.46 17.51; C95 9.72 3.60 18.68; C96 8.52 2.75 18.98; C97 10.18 4.48 19.65; C98 11.36 5.24 19.57; C99 11.88 5.95 20.78; O100 12.04 5.38 18.51; H101 7.72 3.03 18.30; H102 8.19 2.87 20.01; H103 8.74 1.70 18.79; H104 9.65 4.49 20.60; H105 12.95 5.77 20.87; H106 11.37 5.66 21.70; H107 11.74 7.02 20.62; O108 10.31 -1.06 17.67; C109 9.97 -1.26 18.90; C110 9.12 -2.46 19.18; C111 10.32 -0.45 19.98; C112 11.09 0.72 19.93; C113 11.55 1.34 21.22; O114 11.41 1.31 18.86; H115 8.83 -2.52 20.23; H116 9.65 -3.39 18.94; H117 8.23 -2.44 18.55; H118 10.02 -0.80 20.96; H119 10.72 1.45 21.92; H120 12.00 2.31 21.02; H121 12.29 0.69 21.70; O122 12.63 -2.88 17.86; C123 13.61 -2.71 18.68; C124 14.07 -3.92 19.42; C125 14.21 -1.48 18.88; C126 13.90 -0.27 18.22; C127 14.53 0.96 18.82; O128 13.15 -0.17 17.20; H129 14.69 -3.66 20.28; H130 14.67 -4.53 18.74; H131 13.22 -4.52 19.72; H132 14.98 -1.42 19.64; H133 14.20 1.07 19.85; H134 14.28 1.86 18.27; H135 15.62 0.84 18.84"}, {"state": "Hacac", "formula": "C₅H₈O₂", "bonded_neighbours_Å": {"H1": "O8 1.03"}, "bader_charges_e": {"H1": 0.65, "O8": -1.2}}, {"state": "HCl", "formula": "HCl", "bonded_neighbours_Å": {"H1": "Cl2 1.28"}, "bader_charges_e": {"H1": 0.29, "Cl2": -0.29}}, {"state": "the surface without its La atom and 3 Cl", "formula": "La₂₃Cl₆₉", "other_starts_relaxed_by_dft_lie_higher_by_eV": [0.01, 0.19, 0.56], "bonded_neighbours_Å": {"Cl55": "La13 2.77, La14 2.88", "Cl73": "La21 2.77, La20 2.88", "Cl63": "La17 2.80, La16 2.80", "Cl85": "La20 2.76, La16 2.98", "Cl81": "La14 2.76, La17 2.98", "La14": "Cl81 2.76, Cl54 2.85, Cl55 2.88, Cl59 2.89, Cl82 2.90, Cl56 2.90, Cl76 2.94", "La20": "Cl85 2.76, Cl61 2.85, Cl73 2.88, Cl84 2.89, Cl68 2.89, Cl70 2.90, Cl69 2.93", "La16": "9 Cl at 2.80 to 3.09"}, "gap_eV": {"r²SCAN+rVV10": 4.16, "HSE06-D3(BJ)": 5.48}, "dipole_e_Å": 0.16, "positions_Å": "La14 18.58 9.74 15.98; La16 22.20 16.32 14.21; La20 18.58 18.67 15.98; Cl55 17.50 12.23 15.02; Cl63 20.38 14.20 14.05; Cl73 17.50 16.18 15.02; Cl81 20.50 11.62 16.61; Cl85 20.50 16.79 16.61"}, {"state": "La(acac)₃", "formula": "LaC₁₅H₂₁O₆", "bonded_neighbours_Å": {"La1": "O2 2.40, O36 2.40, O16 2.40, O30 2.40, O22 2.40, O8 2.40"}, "bader_charges_e": {"La1": 2.3, "O2": -1.26, "O8": -1.26, "O16": -1.26, "O22": -1.26, "O30": -1.26, "O36": -1.26}, "homo_lumo_gap_eV": {"r²SCAN+rVV10": 3.62, "HSE06-D3(BJ)": 4.46}, "positions_Å": "La1 11.56 11.11 11.61; O2 12.42 11.18 9.37; C3 12.72 10.37 8.45; C4 13.21 10.98 7.16; C5 12.63 8.97 8.56; C6 12.18 8.30 9.70; C7 12.14 6.79 9.70; O8 11.80 8.87 10.77; H9 13.47 10.23 6.41; H10 14.07 11.60 7.37; H11 12.43 11.63 6.76; H12 12.92 8.38 7.70; H13 12.76 6.42 10.51; H14 12.47 6.36 8.76; H15 11.12 6.47 9.91; O16 9.81 10.45 13.12; C17 8.57 10.67 13.28; C18 7.92 9.97 14.44; C19 7.80 11.51 12.46; C20 8.31 12.22 11.36; C21 7.38 13.09 10.56; O22 9.51 12.17 10.96; H23 8.43 10.24 15.36; H24 6.86 10.20 14.53; H25 8.04 8.89 14.31; H26 6.76 11.63 12.70; H27 7.77 14.11 10.57; H28 7.39 12.76 9.52; H29 6.36 13.09 10.94; O30 12.58 13.21 12.19; C31 13.49 13.63 12.96; C32 13.76 15.11 12.92; C33 14.25 12.83 13.82; C34 14.10 11.44 13.94; C35 14.96 10.68 14.90; O36 13.27 10.75 13.27; H37 14.01 15.40 11.90; H38 14.55 15.42 13.59; H39 12.84 15.64 13.18; H40 14.99 13.30 14.44; H41 15.54 9.93 14.35; H42 14.33 10.13 15.60; H43 15.64 11.32 15.46"}, {"state": "LaCl₃", "formula": "LaCl₃", "bonded_neighbours_Å": {"La1": "Cl3 2.58, Cl4 2.58, Cl2 2.58"}, "bader_charges_e": {"La1": 2.07, "Cl4": -0.69}}]}, "run_times": ["r²SCAN+rVV10 relaxation in our DFT code, with the learned potential PET-MAD choosing the steps, 17 runs (92 to 135 atoms): 38 to 461 s each on 16 vCPUs (AMD EPYC, Intel Xeon).", "r²SCAN+rVV10 single point in our DFT code, with a search for lower electronic states, 17 runs (92 to 135 atoms): 76 to 457 s each on 16 vCPUs (AMD EPYC, Intel Xeon, Intel Xeon 6975P-C).", "search for low forms with the learned potential PET-MAD and D3(BJ), 9 runs (92 to 135 atoms): 737 to 3,507 s each on 16 vCPUs (AMD EPYC, Intel Xeon).", "search for low forms with the learned potential PET-MAD and D3(BJ) (96 atoms): 1,406 s on 32 vCPUs (AMD EPYC).", "rev-vdW-DF2 single point in our DFT code, with a search for lower electronic states, 5 runs (92 to 135 atoms): 58 to 154 s each on 16 vCPUs (AMD EPYC, Intel Xeon).", "RPBE single point in our DFT code, with a search for lower electronic states, 5 runs (92 to 135 atoms): 40 to 268 s each on 16 vCPUs (AMD EPYC, Intel Xeon).", "HSE06-D3(BJ) single point in our DFT code, with a search for lower electronic states, 3 runs (92 to 96 atoms): 18 to 22 s each on one H200.", "ωB97M-V single point in our DFT code, with a search for lower electronic states, 3 runs (96 to 135 atoms): 46 to 91 s each on one H100.", "HSE06-D3(BJ) single point in our DFT code, with a search for lower electronic states, 2 runs (122 to 135 atoms): 22 to 23 s each on one H100.", "search for a molecule's low forms with the learned potential OrbMol-v2, 4 runs (2 to 43 atoms): 9 to 321 s each on 8 vCPUs (AMD EPYC).", "r²SCAN+rVV10 relaxation of a molecule in our DFT code, with the learned potential OrbMol-v2 choosing the steps, 4 runs (2 to 43 atoms): 13 to 114 s each on 16 vCPUs (AMD EPYC).", "r²SCAN+rVV10 single point of a molecule in our DFT code, with a search for lower electronic states, 3 runs (2 to 15 atoms): 37 to 48 s each on 8 vCPUs (AMD EPYC).", "rev-vdW-DF2 single point of a molecule in our DFT code, with a search for lower electronic states, 3 runs (2 to 15 atoms): 21 to 30 s each on 8 vCPUs (AMD EPYC).", "RPBE single point of a molecule in our DFT code, with a search for lower electronic states, 3 runs (2 to 15 atoms): 9 to 18 s each on 8 vCPUs (AMD EPYC).", "HSE06-D3(BJ) single point of a molecule in our DFT code, with a search for lower electronic states, 2 runs (15 to 43 atoms): 13 to 21 s each on one H200.", "ωB97M-V single point of a molecule in our DFT code, with a search for lower electronic states, 2 runs (15 to 43 atoms): 21 to 51 s each on one H200.", "HSE06-D3(BJ) single point of a molecule in our DFT code, with a search for lower electronic states, 2 runs (2 to 4 atoms): 17 to 31 s each on 8 vCPUs (AMD EPYC).", "ωB97M-V single point of a molecule in our DFT code, with a search for lower electronic states, 2 runs (2 to 4 atoms): 60 to 78 s each on 8 vCPUs (AMD EPYC).", "ωB97M-V single point in our DFT code, with a search for lower electronic states, 2 runs (92 atoms): 45 to 48 s each on one H200.", "r²SCAN+rVV10 single point of a molecule in our DFT code, with a search for lower electronic states (43 atoms): 153 s on 16 vCPUs (AMD EPYC).", "rev-vdW-DF2 single point of a molecule in our DFT code, with a search for lower electronic states (43 atoms): 80 s on 16 vCPUs (AMD EPYC).", "RPBE single point of a molecule in our DFT code, with a search for lower electronic states (43 atoms): 79 s on 16 vCPUs (AMD EPYC).", "r²SCAN+rVV10 single point of the bulk crystal in our DFT code, with a search for lower electronic states (8 atoms): 7 s on 16 vCPUs (AMD EPYC).", "rev-vdW-DF2 single point of the bulk crystal in our DFT code, with a search for lower electronic states (8 atoms): 5 s on 16 vCPUs (AMD EPYC).", "RPBE single point of the bulk crystal in our DFT code, with a search for lower electronic states (8 atoms): 5 s on 16 vCPUs (AMD EPYC).", "HSE06-D3(BJ) single point of the bulk crystal in our DFT code, with a search for lower electronic states (8 atoms): 97 s on 16 vCPUs (AMD EPYC).", "ωB97M-V single point of the bulk crystal in our DFT code, with a search for lower electronic states (8 atoms): 18 s on one H200."]}